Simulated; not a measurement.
{"material": "amorphous Si₃₅Sr₂₄Ti₂₂Al₁₉ oxide", "nominal_atomic_percent": {"Al": 7.13, "O": 62.48, "Si": 13.13, "Sr": 9.01, "Ti": 8.26}, "how_its_cells_were_made": "The learned potential PET-MAD-S 1.6 cooled 6 melts of about 99 atoms (starting temperature 3700 to 4400 K) at 80 to 97 K/ps, with its pressure corrected to DFT's, to 45% of their starting temperature, and then to 300 K in a few ps. VASP, in r²SCAN+rVV10 without spin, then relaxed each glass's atoms and volume at 0 K. Springs kept the hot anions from pairing. So fast a quench leaves more disorder than a real glass has, and the composition may really crystallise or unmix.", "cell": "Number 6 of 6. One cell's values scatter about the glass's.", "atoms_in_the_cell": {"Al": 6, "O": 60, "Si": 13, "Sr": 9, "Ti": 8}, "structure": {"method": "A learned potential's quench, last relaxed in r²SCAN+rVV10 by our DFT code.", "cubic_cell_side_angstrom": 10.997, "positions_angstrom": {"Al": [[4.74, 4.68, 0.48], [6.61, 9.52, 5.38], [9.28, 7.58, 1.51], [2.94, 9.61, 0.83], [5.44, 0.57, 7.23], [5.68, 0.45, 0.86]], "O": [[3.87, 4.24, 1.96], [8.22, 9.95, 5.96], [1.22, 7.59, 0.02], [7.09, 0.41, 7.86], [3.0, 8.19, 1.89], [6.4, 4.42, 2.65], [7.88, 7.86, 8.32], [5.68, 1.55, 10.43], [6.32, 7.96, 6.18], [9.64, 5.83, 0.63], [3.38, 9.2, 10.17], [4.73, 2.9, 4.29], [7.27, 2.48, 4.0], [3.18, 3.98, 6.26], [8.89, 5.25, 3.45], [1.36, 10.24, 1.24], [5.9, 6.06, 8.06], [10.63, 7.05, 9.15], [5.17, 8.38, 8.53], [8.03, 5.53, 6.65], [1.4, 5.21, 1.46], [0.39, 9.59, 9.34], [9.72, 0.33, 7.88], [10.03, 2.58, 4.09], [3.67, 3.83, 10.23], [4.3, 10.85, 8.38], [1.39, 4.96, 9.64], [10.26, 7.04, 6.37], [8.86, 3.29, 1.42], [6.4, 4.19, 0.02], [10.84, 7.41, 2.48], [1.74, 2.64, 8.19], [1.86, 2.79, 1.09], [7.66, 6.85, 1.79], [6.96, 3.54, 8.18], [2.11, 6.77, 3.65], [6.72, 9.58, 3.62], [8.82, 0.36, 3.57], [9.45, 5.0, 8.75], [5.91, 9.97, 10.48], [5.38, 10.68, 5.74], [4.85, 2.14, 6.86], [5.76, 4.51, 6.0], [2.59, 9.33, 4.24], [10.7, 3.32, 10.42], [4.56, 6.36, 0.2], [10.24, 1.08, 0.74], [5.53, 1.76, 2.16], [1.77, 1.21, 10.31], [8.45, 2.08, 10.11], [9.68, 8.54, 0.06], [4.24, 10.56, 1.48], [0.51, 3.69, 6.09], [9.02, 9.09, 2.5], [1.21, 1.06, 3.1], [1.93, 1.65, 5.73], [1.72, 3.75, 3.57], [7.3, 10.82, 1.38], [8.59, 1.56, 5.96], [4.74, 7.58, 3.74]], "Si": [[8.44, 0.21, 6.93], [4.63, 3.34, 5.86], [6.38, 7.62, 7.76], [7.93, 10.23, 2.75], [2.31, 4.01, 2.07], [6.71, 4.86, 7.3], [3.21, 7.98, 3.6], [4.74, 9.69, 9.42], [5.96, 2.94, 3.14], [1.89, 3.06, 6.64], [0.01, 8.31, 10.15], [8.65, 1.78, 4.34], [9.56, 2.49, 0.25]], "Sr": [[3.2, 6.65, 9.41], [1.71, 0.06, 8.21], [3.93, 0.37, 3.87], [0.02, 5.63, 4.55], [8.48, 10.45, 10.0], [6.72, 6.29, 4.36], [0.18, 9.75, 3.5], [9.74, 2.85, 7.82], [5.64, 8.09, 1.39]], "Ti": [[8.18, 4.98, 1.91], [10.58, 5.31, 10.13], [1.07, 1.0, 0.95], [2.01, 3.24, 10.05], [9.29, 6.67, 7.72], [0.83, 2.33, 4.28], [6.72, 2.84, 9.93], [1.44, 6.97, 1.8]]}}, "density": {"method": "The volume that VASP's r²SCAN+rVV10 gave after the learned potential's quench.", "known_error": "It was 4% from the measured density (root mean square) in 45 oxide glasses and dense films.", "g_per_cm3": 3.32}, "thermal_conductivity": {"method": "Calculated by the harmonic theory of Allen and Feldman, in r²SCAN+rVV10 without spin, by our plane-wave PAW DFT code. That relaxed the cell's atoms again at its volume, to 0.003 eV/Å, and found its force constants by perturbation theory, at 500 eV and Γ. They were interpolated to 4×4×4 wavevectors, with the long-ranged forces of the Born charges. A mode's diffusivity sums its couplings to the others by the heat flux, and we gave that sum's delta function a Gaussian's standard deviation of 1.3 meV, which is four spacings of the lower half of the modes. The modes have Bose–Einstein statistics, and the structure is frozen at every temperature. Anharmonicity, the long free paths of sound waves, any electrons' heat and a film's interfaces are left out.", "known_error": "It usually reads low, and it failed its check on films. For about 55 bulk oxide glasses at room temperature, it gave a median 0.8 of the measured value, and 0.65 to 1.1 for eight in ten. About a quarter of those were measured as diffusivities, which we multiplied by our own heat capacities. For 19 oxide and nitride films the median was 0.8 too, but that range was 0.5 to 1.6, and it predicted the changes between one laboratory's films no better than assuming none. In–Zn and In–Ga–Zn oxides read 0.45 to 0.75, and no oxide of Hf or Zr could be checked. Other temperatures are nearly unchecked, and the cold values can be much lower still, as Si₃N₄'s was at 100 K.", "cautions": ["Some of these results are doubtful; see the notes after them."], "at_300_k_w_per_m_k": 0.714, "along_x_y_and_z_at_300_k_w_per_m_k": [0.715, 0.72, 0.709], "by_temperature_w_per_m_k": {"100 K": 0.377, "150 K": 0.511, "200 K": 0.602, "250 K": 0.667, "300 K": 0.714, "400 K": 0.777, "500 K": 0.815, "600 K": 0.838}, "notes_on_the_results": {"cautions": ["In this cell, some interpolated modes away from Γ are imaginary, and are left out."]}}, "dielectric_response": {"method": "Perturbation theory in r²SCAN+rVV10 by our DFT code, on a shifted 2×2×2 mesh, with the ions' part from the harmonic modes at Γ. One soft mode can dominate that part in a cell.", "known_error": "These weren't themselves checked against measurements. In 356 oxide cells both constants were a median 2% above those of a method in VASP, whose static constant erred by about 25% against measured oxides. That one was 1.6 to 1.8 times too high for five of nine films with much La or Zr, and only 0.4 to 0.6 of the four highest measured constants, those of Nb₂O₅, SrTa₂O₆, LaLuO₃ and a bismuth borate.", "electronic_dielectric_constant": 2.95, "static_dielectric_constant": 9.28, "mean_born_charges_e": {"Al": 2.82, "O": -1.88, "Si": 3.24, "Sr": 2.51, "Ti": 3.91}}, "run_times": ["r²SCAN+rVV10 relaxation, perturbation theory with a field and Allen–Feldman sums in our DFT code (96 atoms): 372 s on 16 vCPUs (AMD EPYC)."]}